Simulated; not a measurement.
{"material": "amorphous Ho₀.₉Zr₀.₁O₁.₁₃N₀.₂₈ on GaN", "family": "amorphous insulators on GaN and silicon carbide", "design": {"channel": "GaN", "host": "Ho", "guest": "Zr", "share": 0.1, "nitrogen": 0.2}, "what": "one periodic stack of amorphous Ho₀.₉Zr₀.₁O₁.₁₃N₀.₂₈ and GaN(0001), with two interfaces", "formula": "Ga120Ho40Zr4H18N134O56", "method": "Quenched from the melt with the learned potential PET-MAD, and partly relaxed in r²SCAN (our DFT code) with the channel's inner planes held. The barriers use this stack's line-up, HSE06 edges for the channel, and dielectric-dependent PBE0 edges for the vibrating glass. The channel is two mirrored halves, whose backs are capped with hydrogen and face each other across a gap.", "check_against_measurements": {"summary": "Barriers for holes were compared with 18 photoemission values from three groups, mostly of simple oxides on GaN. A change of insulator within one group's values was 0.63 eV off, against 1.03 eV for predicting no change, but among the metal oxides alone it was hardly better than predicting no change. Barriers for electrons failed the same check (1.6 eV off, no better than no change), and oxynitrides, the interface's own dipole and the other properties are unchecked.", "properties": {"barrier for holes": {"bar": "missed, with an error in a change of 0.63 eV, where 0.5 was allowed and predicting no change gives 1.03", "least_change_taken_as_resolved": "0.65 eV"}}, "failed": {"barrier for electrons": "an error in a change of 1.63 eV, against a bar of 0.50 and 1.60 for predicting no change"}}, "known_limit": "Against 12 measured cases on GaN and SiC, ten of this method's conduction edges were within about 0.8 eV, as often high as low. MgO's was about 3 eV too low, and that of an oxide of Al and Ti 1.5 eV too high. So a change in the barrier for electrons between insulators was no better than predicting none. Where our DFT code holds a lanthanide's 4f shell in the core, it uses pslibrary's PAW files with an added f projector. That projector was set by agreement with VASP, so a repeat in VASP isn't wholly independent.", "caveats": ["The learned potential treated Ho as Y. DFT has Ho with its 4f shell in the core, so the edges leave out any 4f levels.", "By our own rule, a cell is partly crystallised if its cations' strongest Bragg peak is over half a perfect crystal's. Glassy ones have 0.15 to 0.4 of it, and some lie between.", "The hybrid's gaps of these glasses can miss those of real films by about 2 eV either way. Silica's is 9.9 eV against a measured 8.9 (Afanas'ev and Stesmans, 2000), and MgO's barriers on GaN are 2.3 eV for holes and 0.1 for electrons, against a measured 1.2 and 2.8 (Supardan and colleagues, 2019)."], "quench_ps": 13.8, "partly_crystallised": false, "strongest_bragg_peak_of_the_cations": 0.393, "barriers_ev": {"electrons": 1.72, "holes": -0.841}, "r2scan_gap_at_one_k_point_ev": 0.822, "largest_force_left_ev_angstrom": 0.078, "structure_from_learned_potential": {"lattice_angstrom": [[9.567, 5.524, 0.0], [-9.567, 5.524, 0.0], [0.0, 0.0, 47.894]], "sites_fractional": [["Ga", 0.0002, 0.4995, 0.586], ["Ga", 0.1666, 0.8349, 0.5873], ["Ga", 0.0032, 0.0028, 0.578], ["Ga", 0.1649, 0.3353, 0.5849], ["Ga", 0.3408, 0.6682, 0.5868], ["Ga", 0.3369, 0.1743, 0.5871], ["Ga", 0.503, 0.5014, 0.589], ["Ga", 0.6668, 0.8342, 0.5768], ["Ga", 0.4944, 0.002, 0.5853], ["Ga", 0.6679, 0.3297, 0.5864], ["Ga", 0.8354, 0.6705, 0.5861], ["Ga", 0.8333, 0.167, 0.5865], ["N", 0.1707, 0.669, 0.574], ["N", 0.3277, 0.0028, 0.5724], ["N", 0.1688, 0.1702, 0.5719], ["N", 0.3364, 0.5006, 0.573], ["N", 0.5009, 0.837, 0.5717], ["N", 0.5038, 0.3366, 0.573], ["N", 0.6676, 0.667, 0.5719], ["N", 0.8352, 0.0011, 0.571], ["N", 0.666, 0.1641, 0.572], ["N", 0.8345, 0.5026, 0.5732], ["N", 0.0013, 0.8344, 0.5721], ["N", 0.9987, 0.3339, 0.5716], ["Ga", 0.1671, 0.6667, 0.5324], ["Ga", 0.3321, 0.0006, 0.5319], ["Ga", 0.1698, 0.1695, 0.5306], ["Ga", 0.3346, 0.5006, 0.5321], ["Ga", 0.4974, 0.8337, 0.5304], ["Ga", 0.5009, 0.3339, 0.5323], ["Ga", 0.6662, 0.6636, 0.5307], ["Ga", 0.834, 0.0022, 0.5294], ["Ga", 0.6665, 0.1669, 0.5316], ["Ga", 0.8333, 0.4993, 0.532], ["Ga", 0.0004, 0.8314, 0.5307], ["Ga", 0.0001, 0.334, 0.5314], ["N", 0.0, 0.5, 0.5182], ["N", 0.1667, 0.8333, 0.5182], ["N", 0.0, 0.0, 0.5182], ["N", 0.1667, 0.3333, 0.5182], ["N", 0.3333, 0.6667, 0.5182], ["N", 0.3333, 0.1667, 0.5182], ["N", 0.5, 0.5, 0.5182], ["N", 0.6667, 0.8333, 0.5182], ["N", 0.5, 0.0, 0.5182], ["N", 0.6667, 0.3333, 0.5182], ["N", 0.8333, 0.6667, 0.5182], ["N", 0.8333, 0.1667, 0.5182], ["Ga", 0.0, 0.5, 0.4774], ["Ga", 0.1667, 0.8333, 0.4774], ["Ga", 0.0, 0.0, 0.4774], ["Ga", 0.1667, 0.3333, 0.4774], ["Ga", 0.3333, 0.6667, 0.4774], ["Ga", 0.3333, 0.1667, 0.4774], ["Ga", 0.5, 0.5, 0.4774], ["Ga", 0.6667, 0.8333, 0.4774], ["Ga", 0.5, 0.0, 0.4774], ["Ga", 0.6667, 0.3333, 0.4774], ["Ga", 0.8333, 0.6667, 0.4774], ["Ga", 0.8333, 0.1667, 0.4774], ["N", 0.1667, 0.6667, 0.464], ["N", 0.3333, 1.0, 0.464], ["N", 0.1667, 0.1667, 0.464], ["N", 0.3333, 0.5, 0.464], ["N", 0.5, 0.8333, 0.464], ["N", 0.5, 0.3333, 0.464], ["N", 0.6667, 0.6667, 0.464], ["N", 0.8333, 1.0, 0.464], ["N", 0.6667, 0.1667, 0.464], ["N", 0.8333, 0.5, 0.464], ["N", 0.0, 0.8333, 0.464], ["N", 1.0, 0.3333, 0.464], ["Ga", 0.1667, 0.6667, 0.4231], ["Ga", 0.3333, 1.0, 0.4231], ["Ga", 0.1667, 0.1667, 0.4231], ["Ga", 0.3333, 0.5, 0.4231], ["Ga", 0.5, 0.8333, 0.4231], ["Ga", 0.5, 0.3333, 0.4231], ["Ga", 0.6667, 0.6667, 0.4231], ["Ga", 0.8333, 1.0, 0.4231], ["Ga", 0.6667, 0.1667, 0.4231], ["Ga", 0.8333, 0.5, 0.4231], ["Ga", 0.0, 0.8333, 0.4231], ["Ga", 1.0, 0.3333, 0.4231], ["N", 0.0, 0.5, 0.4098], ["N", 0.1667, 0.8333, 0.4098], ["N", 0.0, 0.0, 0.4098], ["N", 0.1667, 0.3333, 0.4098], ["N", 0.3333, 0.6667, 0.4098], ["N", 0.3333, 0.1667, 0.4098], ["N", 0.5, 0.5, 0.4098], ["N", 0.6667, 0.8333, 0.4098], ["N", 0.5, 0.0, 0.4098], ["N", 0.6667, 0.3333, 0.4098], ["N", 0.8333, 0.6667, 0.4098], ["N", 0.8333, 0.1667, 0.4098], ["Ga", 0.0, 0.5, 0.3689], ["Ga", 0.1667, 0.8333, 0.3689], ["Ga", 0.0, 0.0, 0.3689], ["Ga", 0.1667, 0.3333, 0.3689], ["Ga", 0.3333, 0.6667, 0.3689], ["Ga", 0.3333, 0.1667, 0.3689], ["Ga", 0.5, 0.5, 0.3689], ["Ga", 0.6667, 0.8333, 0.3689], ["Ga", 0.5, 0.0, 0.3689], ["Ga", 0.6667, 0.3333, 0.3689], ["Ga", 0.8333, 0.6667, 0.3689], ["Ga", 0.8333, 0.1667, 0.3689], ["N", 0.1667, 0.6667, 0.3556], ["N", 0.3333, 1.0, 0.3556], ["N", 0.1667, 0.1667, 0.3556], ["N", 0.3333, 0.5, 0.3556], ["N", 0.5, 0.8333, 0.3556], ["N", 0.5, 0.3333, 0.3556], ["N", 0.6667, 0.6667, 0.3556], ["N", 0.8333, 1.0, 0.3556], ["N", 0.6667, 0.1667, 0.3556], ["N", 0.8333, 0.5, 0.3556], ["N", 0.0, 0.8333, 0.3556], ["N", 1.0, 0.3333, 0.3556], ["H", 0.3333, 1.0, 0.3343], ["H", 0.1667, 0.1667, 0.3343], ["H", 0.3333, 0.5, 0.3343], ["H", 0.5, 0.8333, 0.3343], ["H", 0.6667, 0.6667, 0.3343], ["H", 0.6667, 0.1667, 0.3343], ["H", 0.8333, 0.5, 0.3343], ["H", 0.0, 0.8333, 0.3343], ["H", 1.0, 0.3333, 0.3343], ["Ga", 0.9973, 0.5033, 0.0008], ["Ga", 0.1649, 0.8333, 0.9989], ["Ga", 0.9995, 0.0036, 0.9953], ["Ga", 0.1692, 0.3352, 0.9997], ["Ga", 0.3317, 0.6695, 0.0072], ["Ga", 0.3496, 0.1655, 0.9995], ["Ga", 0.5002, 0.5, 0.9972], ["Ga", 0.6636, 0.832, 0.9997], ["Ga", 0.4978, 0.018, 0.0008], ["Ga", 0.6469, 0.3151, 0.0021], ["Ga", 0.829, 0.666, 1.0], ["Ga", 0.8327, 0.1733, 0.0006], ["N", 0.1641, 0.6682, 0.0143], ["N", 0.3234, 0.9926, 0.0156], ["N", 0.1731, 0.1669, 0.0102], ["N", 0.3358, 0.5033, 0.0132], ["N", 0.4988, 0.8423, 0.0115], ["N", 0.4968, 0.3395, 0.015], ["N", 0.6631, 0.6668, 0.0132], ["N", 0.8328, 0.0025, 0.0116], ["N", 0.6698, 0.166, 0.0164], ["N", 0.8227, 0.4927, 0.012], ["N", 0.9976, 0.8351, 0.0116], ["N", 0.0027, 0.337, 0.0132], ["Ga", 0.1649, 0.6675, 0.0553], ["Ga", 0.3316, 0.9989, 0.0551], ["Ga", 0.1676, 0.1655, 0.0528], ["Ga", 0.3343, 0.4985, 0.0547], ["Ga", 0.5022, 0.8369, 0.0545], ["Ga", 0.4992, 0.3343, 0.0549], ["Ga", 0.6659, 0.6658, 0.0539], ["Ga", 0.8343, 0.0005, 0.0533], ["Ga", 0.6676, 0.1668, 0.0559], ["Ga", 0.8313, 0.4989, 0.0539], ["Ga", 0.0002, 0.8346, 0.0531], ["Ga", 0.0003, 0.3336, 0.0542], ["N", 0.0, 0.5, 0.0676], ["N", 0.1667, 0.8333, 0.0676], ["N", 0.0, 0.0, 0.0676], ["N", 0.1667, 0.3333, 0.0676], ["N", 0.3333, 0.6667, 0.0676], ["N", 0.3333, 0.1667, 0.0676], ["N", 0.5, 0.5, 0.0676], ["N", 0.6667, 0.8333, 0.0676], ["N", 0.5, 0.0, 0.0676], ["N", 0.6667, 0.3333, 0.0676], ["N", 0.8333, 0.6667, 0.0676], ["N", 0.8333, 0.1667, 0.0676], ["Ga", 0.0, 0.5, 0.1085], ["Ga", 0.1667, 0.8333, 0.1085], ["Ga", 0.0, 0.0, 0.1085], ["Ga", 0.1667, 0.3333, 0.1085], ["Ga", 0.3333, 0.6667, 0.1085], ["Ga", 0.3333, 0.1667, 0.1085], ["Ga", 0.5, 0.5, 0.1085], ["Ga", 0.6667, 0.8333, 0.1085], ["Ga", 0.5, 0.0, 0.1085], ["Ga", 0.6667, 0.3333, 0.1085], ["Ga", 0.8333, 0.6667, 0.1085], ["Ga", 0.8333, 0.1667, 0.1085], ["N", 0.1667, 0.6667, 0.1218], ["N", 0.3333, 1.0, 0.1218], ["N", 0.1667, 0.1667, 0.1218], ["N", 0.3333, 0.5, 0.1218], ["N", 0.5, 0.8333, 0.1218], ["N", 0.5, 0.3333, 0.1218], ["N", 0.6667, 0.6667, 0.1218], ["N", 0.8333, 1.0, 0.1218], ["N", 0.6667, 0.1667, 0.1218], ["N", 0.8333, 0.5, 0.1218], ["N", 0.0, 0.8333, 0.1218], ["N", 1.0, 0.3333, 0.1218], ["Ga", 0.1667, 0.6667, 0.1627], ["Ga", 0.3333, 1.0, 0.1627], ["Ga", 0.1667, 0.1667, 0.1627], ["Ga", 0.3333, 0.5, 0.1627], ["Ga", 0.5, 0.8333, 0.1627], ["Ga", 0.5, 0.3333, 0.1627], ["Ga", 0.6667, 0.6667, 0.1627], ["Ga", 0.8333, 1.0, 0.1627], ["Ga", 0.6667, 0.1667, 0.1627], ["Ga", 0.8333, 0.5, 0.1627], ["Ga", 0.0, 0.8333, 0.1627], ["Ga", 1.0, 0.3333, 0.1627], ["N", 0.0, 0.5, 0.176], ["N", 0.1667, 0.8333, 0.176], ["N", 0.0, 0.0, 0.176], ["N", 0.1667, 0.3333, 0.176], ["N", 0.3333, 0.6667, 0.176], ["N", 0.3333, 0.1667, 0.176], ["N", 0.5, 0.5, 0.176], ["N", 0.6667, 0.8333, 0.176], ["N", 0.5, 0.0, 0.176], ["N", 0.6667, 0.3333, 0.176], ["N", 0.8333, 0.6667, 0.176], ["N", 0.8333, 0.1667, 0.176], ["Ga", 0.0, 0.5, 0.2169], ["Ga", 0.1667, 0.8333, 0.2169], ["Ga", 0.0, 0.0, 0.2169], ["Ga", 0.1667, 0.3333, 0.2169], ["Ga", 0.3333, 0.6667, 0.2169], ["Ga", 0.3333, 0.1667, 0.2169], ["Ga", 0.5, 0.5, 0.2169], ["Ga", 0.6667, 0.8333, 0.2169], ["Ga", 0.5, 0.0, 0.2169], ["Ga", 0.6667, 0.3333, 0.2169], ["Ga", 0.8333, 0.6667, 0.2169], ["Ga", 0.8333, 0.1667, 0.2169], ["N", 0.1667, 0.6667, 0.2303], ["N", 0.3333, 1.0, 0.2303], ["N", 0.1667, 0.1667, 0.2303], ["N", 0.3333, 0.5, 0.2303], ["N", 0.5, 0.8333, 0.2303], ["N", 0.5, 0.3333, 0.2303], ["N", 0.6667, 0.6667, 0.2303], ["N", 0.8333, 1.0, 0.2303], ["N", 0.6667, 0.1667, 0.2303], ["N", 0.8333, 0.5, 0.2303], ["N", 0.0, 0.8333, 0.2303], ["N", 1.0, 0.3333, 0.2303], ["H", 0.3333, 1.0, 0.2516], ["H", 0.1667, 0.1667, 0.2516], ["H", 0.3333, 0.5, 0.2516], ["H", 0.5, 0.8333, 0.2516], ["H", 0.6667, 0.6667, 0.2516], ["H", 0.6667, 0.1667, 0.2516], ["H", 0.8333, 0.5, 0.2516], ["H", 0.0, 0.8333, 0.2516], ["H", 1.0, 0.3333, 0.2516], ["Ho", 0.0412, 0.0447, 0.9148], ["Ho", 0.7205, 0.7231, 0.8718], ["O", 0.846, 0.2317, 0.6784], ["O", 0.5779, 0.9157, 0.6748], ["Ho", 0.7444, 0.0075, 0.937], ["O", 0.8384, 0.6874, 0.6242], ["O", 0.3895, 0.6553, 0.7982], ["O", 0.2222, 0.8149, 0.6807], ["Ho", 0.9967, 0.3681, 0.9388], ["Ho", 0.1966, 0.6645, 0.6475], ["Ho", 0.5701, 0.3008, 0.8247], ["O", 0.8949, 0.3562, 0.8626], ["Ho", 0.0925, 0.6714, 0.7172], ["Ho", 0.2179, 0.9171, 0.8596], ["Ho", 0.6656, 0.6264, 0.7157], ["N", 0.4539, 0.9377, 0.7793], ["N", 0.2334, 0.2966, 0.7243], ["O", 0.0492, 0.1792, 0.8418], ["Ho", 0.4424, 0.9775, 0.7111], ["O", 0.1331, 0.0681, 0.7762], ["O", 0.8733, 0.1032, 0.7797], ["O", 0.7933, 0.873, 0.9083], ["N", 0.3493, 0.1542, 0.8461], ["O", 0.8137, 0.204, 0.9625], ["Ho", 0.4362, 0.3392, 0.7514], ["O", 0.2299, 0.5035, 0.8502], ["O", 0.8679, 0.4425, 0.9169], ["O", 0.4961, 0.5892, 0.9052], ["Zr", 0.6596, 0.6572, 0.9376], ["N", 0.4941, 0.1544, 0.9733], ["Zr", 0.8281, 0.492, 0.8755], ["O", 0.1725, 0.3631, 0.9616], ["Ho", 0.313, 0.5145, 0.712], ["O", 0.1835, 0.4754, 0.67], ["O", 1.0, 0.681, 0.8659], ["N", 0.9617, 0.4406, 0.7367], ["O", 0.3756, 0.6911, 0.625], ["N", 0.5015, 0.4912, 0.9577], ["O", 0.1546, 0.3515, 0.7884], ["Ho", 0.1571, 0.0676, 0.7189], ["O", 0.0008, 0.5713, 0.7997], ["Ho", 0.0411, 0.2653, 0.7509], ["Ho", 0.0799, 0.3268, 0.8744], ["Ho", 0.4889, 0.8591, 0.8221], ["N", 0.521, 0.5186, 0.6278], ["N", 0.2216, 0.2704, 0.9029], ["O", 0.0102, 0.4896, 0.6251], ["Ho", 0.224, 0.2162, 0.8122], ["O", 0.7668, 0.6071, 0.9061], ["O", 0.9848, 0.0239, 0.9573], ["Ho", 0.3045, 0.0192, 0.6503], ["Ho", 0.3676, 0.6577, 0.8785], ["N", 0.8652, 0.58, 0.6838], ["O", 0.6805, 0.3183, 0.6248], ["Ho", 0.1691, 0.5263, 0.8085], ["O", 0.32, 0.7234, 0.7263], ["O", 0.6908, 0.2931, 0.7888], ["O", 0.2021, 0.5118, 0.9114], ["Ho", 0.988, 0.6798, 0.9342], ["Ho", 0.8332, 0.4912, 0.77], ["Ho", 0.7158, 0.1539, 0.878], ["Ho", 0.2433, 0.9401, 0.7747], ["O", 0.4274, 0.2052, 0.9209], ["O", 0.1524, 0.8712, 0.8165], ["O", 0.1535, 0.3223, 0.6233], ["N", 0.4533, 0.3711, 0.7981], ["O", 0.4885, 0.5547, 0.6828], ["N", 0.841, 0.1529, 0.6245], ["Zr", 0.318, 0.4301, 0.9304], ["Ho", 0.64, 0.2702, 0.9333], ["O", 0.6989, 0.8315, 0.7332], ["O", 0.6458, 0.81, 0.961], ["O", 0.9551, 0.0535, 0.7278], ["O", 0.1836, 0.8381, 0.9605], ["O", 0.1265, 0.0143, 0.674], ["Zr", 0.9887, 0.3176, 0.6459], ["Ho", 0.773, 0.9943, 0.7009], ["O", 0.3572, 0.0904, 0.7361], ["O", 0.3264, 0.1939, 0.6252], ["O", 0.8639, 0.8525, 0.839], ["O", 0.8287, 0.6745, 0.961], ["Ho", 0.9612, 0.7991, 0.662], ["N", 0.4833, 0.5603, 0.7434], ["Ho", 0.5654, 0.7267, 0.6528], ["O", 0.7707, 0.808, 0.6756], ["Ho", 0.5801, 0.6084, 0.8068], ["O", 0.6335, 0.2969, 0.8807], ["O", 0.6782, 0.0554, 0.8368], ["O", 0.6714, 0.8479, 0.7928], ["Ho", 0.6715, 0.1054, 0.7724], ["O", 0.5447, 0.7133, 0.8483], ["Ho", 0.4885, 0.7579, 0.7585], ["Ho", 0.7844, 0.3544, 0.7077], ["O", 0.4923, 0.1306, 0.6774], ["O", 0.0793, 0.8297, 0.7404], ["Ho", 0.8686, 0.9028, 0.7647], ["O", 0.0148, 0.5403, 0.9633], ["N", 0.705, 0.5295, 0.8431], ["O", 0.1453, 0.8246, 0.6259], ["O", 0.9077, 0.1745, 0.9059], ["Ho", 0.3291, 0.3696, 0.6497], ["Ho", 0.703, 0.4956, 0.6461], ["Ho", 0.935, 0.7067, 0.8225], ["O", 0.8023, 0.6781, 0.7819], ["Ho", 0.3544, 0.9978, 0.9337], ["O", 0.6619, 0.4313, 0.7333], ["Ho", 0.6444, 0.1146, 0.6482], ["Ho", 0.8512, 0.0293, 0.8238], ["N", 0.5858, 0.0546, 0.9184], ["Ho", 0.4201, 0.2913, 0.8823], ["O", 0.1522, 0.9239, 0.9064], ["O", 0.4629, 0.997, 0.6226], ["O", 0.3598, 0.8355, 0.8602], ["O", 0.6654, 0.097, 0.7262]]}, "structure_after_r2scan": {"lattice_angstrom": [[9.567, 5.524, 0.0], [-9.567, 5.524, 0.0], [0.0, 0.0, 47.894]], "sites_fractional": [["Ga", 0.0003, 0.4974, 0.5867], ["Ga", 0.1668, 0.8323, 0.5883], ["Ga", 0.0031, 0.0012, 0.5789], ["Ga", 0.1643, 0.3329, 0.5857], ["Ga", 0.3406, 0.6657, 0.5878], ["Ga", 0.3363, 0.1711, 0.5884], ["Ga", 0.5033, 0.4991, 0.5896], ["Ga", 0.6672, 0.833, 0.5779], ["Ga", 0.4945, 0.0001, 0.5864], ["Ga", 0.6672, 0.3269, 0.5875], ["Ga", 0.8352, 0.6675, 0.5869], ["Ga", 0.8332, 0.1653, 0.5874], ["N", 0.1708, 0.6669, 0.5742], ["N", 0.3277, 0.0006, 0.573], ["N", 0.169, 0.1683, 0.5723], ["N", 0.3359, 0.4986, 0.5733], ["N", 0.5005, 0.8349, 0.5722], ["N", 0.5031, 0.3333, 0.5734], ["N", 0.6685, 0.666, 0.5723], ["N", 0.8354, 0.9997, 0.5711], ["N", 0.6656, 0.1625, 0.5724], ["N", 0.8342, 0.4998, 0.5736], ["N", 0.0013, 0.8324, 0.5727], ["N", 0.999, 0.3325, 0.5719], ["Ga", 0.1672, 0.6665, 0.5329], ["Ga", 0.332, 0.0006, 0.5325], ["Ga", 0.1699, 0.1694, 0.5312], ["Ga", 0.3344, 0.5002, 0.5326], ["Ga", 0.4974, 0.8337, 0.5311], ["Ga", 0.5007, 0.3333, 0.5328], ["Ga", 0.6663, 0.6635, 0.5313], ["Ga", 0.8339, 0.0022, 0.53], ["Ga", 0.6663, 0.1667, 0.5322], ["Ga", 0.8331, 0.4988, 0.5325], ["Ga", 0.0005, 0.8312, 0.5313], ["Ga", 0.0, 0.3338, 0.5318], ["N", 0.0, 0.5, 0.5182], ["N", 0.1667, 0.8333, 0.5182], ["N", 0.0, 0.0, 0.5182], ["N", 0.1667, 0.3333, 0.5182], ["N", 0.3333, 0.6667, 0.5182], ["N", 0.3333, 0.1667, 0.5182], ["N", 0.5, 0.5, 0.5182], ["N", 0.6667, 0.8333, 0.5182], ["N", 0.5, 0.0, 0.5182], ["N", 0.6667, 0.3333, 0.5182], ["N", 0.8333, 0.6667, 0.5182], ["N", 0.8333, 0.1667, 0.5182], ["Ga", 0.0, 0.5, 0.4774], ["Ga", 0.1667, 0.8333, 0.4774], ["Ga", 0.0, 0.0, 0.4774], ["Ga", 0.1667, 0.3333, 0.4774], ["Ga", 0.3333, 0.6667, 0.4774], ["Ga", 0.3333, 0.1667, 0.4774], ["Ga", 0.5, 0.5, 0.4774], ["Ga", 0.6667, 0.8333, 0.4774], ["Ga", 0.5, 0.0, 0.4774], ["Ga", 0.6667, 0.3333, 0.4774], ["Ga", 0.8333, 0.6667, 0.4774], ["Ga", 0.8333, 0.1667, 0.4774], ["N", 0.1667, 0.6667, 0.464], ["N", 0.3333, 1.0, 0.464], ["N", 0.1667, 0.1667, 0.464], ["N", 0.3333, 0.5, 0.464], ["N", 0.5, 0.8333, 0.464], ["N", 0.5, 0.3333, 0.464], ["N", 0.6667, 0.6667, 0.464], ["N", 0.8333, 1.0, 0.464], ["N", 0.6667, 0.1667, 0.464], ["N", 0.8333, 0.5, 0.464], ["N", 0.0, 0.8333, 0.464], ["N", 1.0, 0.3333, 0.464], ["Ga", 0.1667, 0.6667, 0.4231], ["Ga", 0.3333, 1.0, 0.4231], ["Ga", 0.1667, 0.1667, 0.4231], ["Ga", 0.3333, 0.5, 0.4231], ["Ga", 0.5, 0.8333, 0.4231], ["Ga", 0.5, 0.3333, 0.4231], ["Ga", 0.6667, 0.6667, 0.4231], ["Ga", 0.8333, 1.0, 0.4231], ["Ga", 0.6667, 0.1667, 0.4231], ["Ga", 0.8333, 0.5, 0.4231], ["Ga", 0.0, 0.8333, 0.4231], ["Ga", 1.0, 0.3333, 0.4231], ["N", 0.0, 0.5, 0.4098], ["N", 0.1667, 0.8333, 0.4098], ["N", 0.0, 0.0, 0.4098], ["N", 0.1667, 0.3333, 0.4098], ["N", 0.3333, 0.6667, 0.4098], ["N", 0.3333, 0.1667, 0.4098], ["N", 0.5, 0.5, 0.4098], ["N", 0.6667, 0.8333, 0.4098], ["N", 0.5, 0.0, 0.4098], ["N", 0.6667, 0.3333, 0.4098], ["N", 0.8333, 0.6667, 0.4098], ["N", 0.8333, 0.1667, 0.4098], ["Ga", 0.0, 0.5, 0.3689], ["Ga", 0.1667, 0.8333, 0.3689], ["Ga", 0.0, 0.0, 0.3689], ["Ga", 0.1667, 0.3333, 0.3689], ["Ga", 0.3333, 0.6667, 0.3689], ["Ga", 0.3333, 0.1667, 0.3689], ["Ga", 0.5, 0.5, 0.3689], ["Ga", 0.6667, 0.8333, 0.3689], ["Ga", 0.5, 0.0, 0.3689], ["Ga", 0.6667, 0.3333, 0.3689], ["Ga", 0.8333, 0.6667, 0.3689], ["Ga", 0.8333, 0.1667, 0.3689], ["N", 0.1667, 0.6667, 0.3556], ["N", 0.3333, 1.0, 0.3556], ["N", 0.1667, 0.1667, 0.3556], ["N", 0.3333, 0.5, 0.3556], ["N", 0.5, 0.8333, 0.3556], ["N", 0.5, 0.3333, 0.3556], ["N", 0.6667, 0.6667, 0.3556], ["N", 0.8333, 1.0, 0.3556], ["N", 0.6667, 0.1667, 0.3556], ["N", 0.8333, 0.5, 0.3556], ["N", 0.0, 0.8333, 0.3556], ["N", 1.0, 0.3333, 0.3556], ["H", 0.3333, 1.0, 0.3343], ["H", 0.1667, 0.1667, 0.3343], ["H", 0.3333, 0.5, 0.3343], ["H", 0.5, 0.8333, 0.3343], ["H", 0.6667, 0.6667, 0.3343], ["H", 0.6667, 0.1667, 0.3343], ["H", 0.8333, 0.5, 0.3343], ["H", 0.0, 0.8333, 0.3343], ["H", 1.0, 0.3333, 0.3343], ["Ga", 0.9984, 0.5021, 0.0001], ["Ga", 0.1655, 0.8333, 0.9985], ["Ga", 0.0009, 0.0033, 0.9948], ["Ga", 0.17, 0.3356, 0.999], ["Ga", 0.332, 0.6692, 0.0065], ["Ga", 0.351, 0.1656, 0.9988], ["Ga", 0.5005, 0.4995, 0.9968], ["Ga", 0.6654, 0.8317, 0.9992], ["Ga", 0.499, 0.0185, 0.0004], ["Ga", 0.6478, 0.3147, 0.0012], ["Ga", 0.8298, 0.6655, 0.9995], ["Ga", 0.8337, 0.1719, 0.0001], ["N", 0.1645, 0.6679, 0.0142], ["N", 0.3247, 0.9928, 0.0154], ["N", 0.1739, 0.1672, 0.01], ["N", 0.336, 0.5033, 0.0131], ["N", 0.4999, 0.842, 0.0114], ["N", 0.4979, 0.3389, 0.0148], ["N", 0.6642, 0.6666, 0.0131], ["N", 0.8344, 0.002, 0.0115], ["N", 0.6714, 0.1663, 0.0161], ["N", 0.8242, 0.4928, 0.0118], ["N", 0.9981, 0.8349, 0.0115], ["N", 0.0034, 0.3362, 0.013], ["Ga", 0.1649, 0.6675, 0.0549], ["Ga", 0.3316, 0.999, 0.0548], ["Ga", 0.1678, 0.1656, 0.0523], ["Ga", 0.3342, 0.4983, 0.0543], ["Ga", 0.5022, 0.837, 0.0541], ["Ga", 0.4994, 0.3343, 0.0545], ["Ga", 0.6661, 0.6658, 0.0536], ["Ga", 0.8346, 0.0007, 0.0529], ["Ga", 0.6679, 0.167, 0.0555], ["Ga", 0.8312, 0.4987, 0.0534], ["Ga", 0.0, 0.8347, 0.0528], ["Ga", 0.0004, 0.3336, 0.0538], ["N", 0.0, 0.5, 0.0676], ["N", 0.1667, 0.8333, 0.0676], ["N", 0.0, 0.0, 0.0676], ["N", 0.1667, 0.3333, 0.0676], ["N", 0.3333, 0.6667, 0.0676], ["N", 0.3333, 0.1667, 0.0676], ["N", 0.5, 0.5, 0.0676], ["N", 0.6667, 0.8333, 0.0676], ["N", 0.5, 0.0, 0.0676], ["N", 0.6667, 0.3333, 0.0676], ["N", 0.8333, 0.6667, 0.0676], ["N", 0.8333, 0.1667, 0.0676], ["Ga", 0.0, 0.5, 0.1085], ["Ga", 0.1667, 0.8333, 0.1085], ["Ga", 0.0, 0.0, 0.1085], ["Ga", 0.1667, 0.3333, 0.1085], ["Ga", 0.3333, 0.6667, 0.1085], ["Ga", 0.3333, 0.1667, 0.1085], ["Ga", 0.5, 0.5, 0.1085], ["Ga", 0.6667, 0.8333, 0.1085], ["Ga", 0.5, 0.0, 0.1085], ["Ga", 0.6667, 0.3333, 0.1085], ["Ga", 0.8333, 0.6667, 0.1085], ["Ga", 0.8333, 0.1667, 0.1085], ["N", 0.1667, 0.6667, 0.1218], ["N", 0.3333, 1.0, 0.1218], ["N", 0.1667, 0.1667, 0.1218], ["N", 0.3333, 0.5, 0.1218], ["N", 0.5, 0.8333, 0.1218], ["N", 0.5, 0.3333, 0.1218], ["N", 0.6667, 0.6667, 0.1218], ["N", 0.8333, 1.0, 0.1218], ["N", 0.6667, 0.1667, 0.1218], ["N", 0.8333, 0.5, 0.1218], ["N", 0.0, 0.8333, 0.1218], ["N", 1.0, 0.3333, 0.1218], ["Ga", 0.1667, 0.6667, 0.1627], ["Ga", 0.3333, 1.0, 0.1627], ["Ga", 0.1667, 0.1667, 0.1627], ["Ga", 0.3333, 0.5, 0.1627], ["Ga", 0.5, 0.8333, 0.1627], ["Ga", 0.5, 0.3333, 0.1627], ["Ga", 0.6667, 0.6667, 0.1627], ["Ga", 0.8333, 1.0, 0.1627], ["Ga", 0.6667, 0.1667, 0.1627], ["Ga", 0.8333, 0.5, 0.1627], ["Ga", 0.0, 0.8333, 0.1627], ["Ga", 1.0, 0.3333, 0.1627], ["N", 0.0, 0.5, 0.176], ["N", 0.1667, 0.8333, 0.176], ["N", 0.0, 0.0, 0.176], ["N", 0.1667, 0.3333, 0.176], ["N", 0.3333, 0.6667, 0.176], ["N", 0.3333, 0.1667, 0.176], ["N", 0.5, 0.5, 0.176], ["N", 0.6667, 0.8333, 0.176], ["N", 0.5, 0.0, 0.176], ["N", 0.6667, 0.3333, 0.176], ["N", 0.8333, 0.6667, 0.176], ["N", 0.8333, 0.1667, 0.176], ["Ga", 0.0, 0.5, 0.2169], ["Ga", 0.1667, 0.8333, 0.2169], ["Ga", 0.0, 0.0, 0.2169], ["Ga", 0.1667, 0.3333, 0.2169], ["Ga", 0.3333, 0.6667, 0.2169], ["Ga", 0.3333, 0.1667, 0.2169], ["Ga", 0.5, 0.5, 0.2169], ["Ga", 0.6667, 0.8333, 0.2169], ["Ga", 0.5, 0.0, 0.2169], ["Ga", 0.6667, 0.3333, 0.2169], ["Ga", 0.8333, 0.6667, 0.2169], ["Ga", 0.8333, 0.1667, 0.2169], ["N", 0.1667, 0.6667, 0.2303], ["N", 0.3333, 1.0, 0.2303], ["N", 0.1667, 0.1667, 0.2303], ["N", 0.3333, 0.5, 0.2303], ["N", 0.5, 0.8333, 0.2303], ["N", 0.5, 0.3333, 0.2303], ["N", 0.6667, 0.6667, 0.2303], ["N", 0.8333, 1.0, 0.2303], ["N", 0.6667, 0.1667, 0.2303], ["N", 0.8333, 0.5, 0.2303], ["N", 0.0, 0.8333, 0.2303], ["N", 1.0, 0.3333, 0.2303], ["H", 0.3333, 1.0, 0.2516], ["H", 0.1667, 0.1667, 0.2516], ["H", 0.3333, 0.5, 0.2516], ["H", 0.5, 0.8333, 0.2516], ["H", 0.6667, 0.6667, 0.2516], ["H", 0.6667, 0.1667, 0.2516], ["H", 0.8333, 0.5, 0.2516], ["H", 0.0, 0.8333, 0.2516], ["H", 1.0, 0.3333, 0.2516], ["Ho", 0.0402, 0.036, 0.914], ["Ho", 0.7151, 0.7124, 0.8713], ["O", 0.8442, 0.2254, 0.6791], ["O", 0.5831, 0.909, 0.6741], ["Ho", 0.7457, 0.0045, 0.9356], ["O", 0.8401, 0.6792, 0.625], ["O", 0.3862, 0.6452, 0.7981], ["O", 0.2313, 0.8092, 0.6816], ["Ho", 0.9961, 0.3632, 0.9374], ["Ho", 0.196, 0.6593, 0.6485], ["Ho", 0.5648, 0.2953, 0.8237], ["O", 0.8911, 0.3482, 0.8636], ["Ho", 0.0996, 0.6623, 0.7179], ["Ho", 0.2177, 0.9094, 0.8588], ["Ho", 0.6572, 0.6158, 0.7168], ["N", 0.4525, 0.9304, 0.7798], ["N", 0.2291, 0.2854, 0.7263], ["O", 0.0447, 0.1658, 0.8421], ["Ho", 0.4368, 0.9711, 0.7128], ["O", 0.1299, 0.0594, 0.7766], ["O", 0.8654, 0.0915, 0.7801], ["O", 0.7921, 0.8638, 0.9085], ["N", 0.3486, 0.1445, 0.8461], ["O", 0.8179, 0.1983, 0.962], ["Ho", 0.4365, 0.3318, 0.7518], ["O", 0.224, 0.4894, 0.8492], ["O", 0.8653, 0.4381, 0.9176], ["O", 0.4947, 0.5861, 0.9047], ["Zr", 0.6599, 0.6552, 0.9367], ["N", 0.496, 0.1541, 0.973], ["Zr", 0.8241, 0.4852, 0.8755], ["O", 0.1728, 0.3647, 0.9612], ["Ho", 0.3099, 0.5009, 0.713], ["O", 0.1808, 0.4706, 0.6705], ["O", 0.9926, 0.675, 0.8659], ["N", 0.961, 0.4322, 0.7375], ["O", 0.3741, 0.6849, 0.6258], ["N", 0.4995, 0.4908, 0.9576], ["O", 0.1441, 0.3384, 0.7894], ["Ho", 0.1538, 0.0593, 0.7211], ["O", 0.9953, 0.5605, 0.8006], ["Ho", 0.0354, 0.2534, 0.7519], ["Ho", 0.0751, 0.3148, 0.8736], ["Ho", 0.4886, 0.8495, 0.8218], ["N", 0.522, 0.5146, 0.6282], ["N", 0.218, 0.2617, 0.9027], ["O", 0.0122, 0.4864, 0.6254], ["Ho", 0.2196, 0.2073, 0.8119], ["O", 0.7634, 0.6, 0.9062], ["O", 0.9897, 0.0225, 0.9568], ["Ho", 0.3015, 0.0103, 0.6521], ["Ho", 0.3618, 0.6447, 0.8769], ["N", 0.8767, 0.5715, 0.6833], ["O", 0.679, 0.316, 0.6259], ["Ho", 0.1669, 0.5182, 0.8082], ["O", 0.3168, 0.7073, 0.7273], ["O", 0.6869, 0.2859, 0.7885], ["O", 0.198, 0.503, 0.9103], ["Ho", 0.9839, 0.6705, 0.9339], ["Ho", 0.8318, 0.4835, 0.7703], ["Ho", 0.7124, 0.1475, 0.8776], ["Ho", 0.2413, 0.9332, 0.7757], ["O", 0.4231, 0.1957, 0.9206], ["O", 0.1461, 0.8622, 0.8167], ["O", 0.1535, 0.319, 0.6239], ["N", 0.4484, 0.3629, 0.7982], ["O", 0.4816, 0.5417, 0.6831], ["N", 0.8396, 0.1484, 0.6252], ["Zr", 0.3165, 0.4252, 0.9294], ["Ho", 0.6363, 0.2624, 0.932], ["O", 0.6932, 0.8205, 0.7338], ["O", 0.6509, 0.8115, 0.9608], ["O", 0.9498, 0.041, 0.729], ["O", 0.1814, 0.8361, 0.9603], ["O", 0.124, 0.9985, 0.6763], ["Zr", 0.9872, 0.3144, 0.6469], ["Ho", 0.7684, 0.9838, 0.7023], ["O", 0.3563, 0.0851, 0.7374], ["O", 0.3229, 0.1865, 0.6265], ["O", 0.8554, 0.8403, 0.8386], ["O", 0.8286, 0.6705, 0.9607], ["Ho", 0.9582, 0.7887, 0.6636], ["N", 0.4797, 0.5503, 0.7436], ["Ho", 0.5618, 0.7168, 0.6545], ["O", 0.7645, 0.7884, 0.6766], ["Ho", 0.5782, 0.6001, 0.8071], ["O", 0.6307, 0.2902, 0.8822], ["O", 0.6761, 0.0399, 0.8381], ["O", 0.6662, 0.8361, 0.7932], ["Ho", 0.6668, 0.0979, 0.7723], ["O", 0.5394, 0.6999, 0.8479], ["Ho", 0.4844, 0.7478, 0.759], ["Ho", 0.7912, 0.3563, 0.7079], ["O", 0.488, 0.1181, 0.6785], ["O", 0.0915, 0.819, 0.7413], ["Ho", 0.8566, 0.8914, 0.7656], ["O", 0.0165, 0.5353, 0.9627], ["N", 0.6994, 0.5206, 0.8434], ["O", 0.1475, 0.8199, 0.6268], ["O", 0.9046, 0.1675, 0.9055], ["Ho", 0.3291, 0.3662, 0.6499], ["Ho", 0.7048, 0.4926, 0.6473], ["Ho", 0.9313, 0.698, 0.8224], ["O", 0.7981, 0.6683, 0.7822], ["Ho", 0.3525, 0.9901, 0.9325], ["O", 0.6628, 0.426, 0.733], ["Ho", 0.6425, 0.1067, 0.6501], ["Ho", 0.8481, 0.0195, 0.8239], ["N", 0.5834, 0.0478, 0.9183], ["Ho", 0.4164, 0.2808, 0.8819], ["O", 0.1538, 0.9191, 0.9058], ["O", 0.4637, 0.9952, 0.6235], ["O", 0.3526, 0.8201, 0.8586], ["O", 0.6593, 0.0801, 0.7266]]}, "definitions": "The barrier for holes is the channel's valence edge less the insulator's, and that for electrons is the insulator's conduction edge less the channel's. By our own rule, the glass's valence edge passes over one filled level for every 20 anions, which in oxides usually puts it 0.2 to 0.7 eV under the highest, and with nitrogen can put it further. Its conduction edge passes over up to as many empty levels that are spread over fewer than ten atoms.", "run_times": ["r²SCAN and HSE06 on the channel's crystal in our DFT code (4 atoms): 11 s on 16 vCPUs (Intel Xeon).", "melt, quench and vibrations of the glass with PET-MAD, 6 runs (99 atoms): 1,332 to 1,578 s each on 4 vCPUs (AMD EPYC).", "r²SCAN relaxation of the glass in our DFT code, 6 runs (99 atoms): 191 to 826 s each on 16 vCPUs (Intel Xeon).", "levels of the glass in our DFT code, once with HSE06 and twice with dielectric-dependent PBE0, 6 runs (99 atoms): 366 to 598 s each on 16 vCPUs (Intel Xeon).", "melt and quench of the insulator on the channel with PET-MAD, 10 runs (282 atoms): 505 to 1,393 s each on 16 vCPUs (AMD EPYC, Intel Xeon).", "r²SCAN relaxation of the stack in our DFT code, 10 runs (372 atoms): 559 to 1,793 s each on 16 vCPUs (Intel Xeon)."]}